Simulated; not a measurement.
{"formula": "Mn2Pd7Au3", "space_group": "Fmmm", "property": "relaxed structure and formation energy", "method": {"name": "r²SCAN", "program": "dft", "known_error": "On magnetic metals in our tests, it missed measured formation enthalpies by 0.08 eV per atom and volumes by 2% on average. Its competing phases and elements may have used any of our builds. Put on one zero, their energies agreed within 0.13 meV per atom in nine of ten, but about one magnetic run in fifty ended in another state."}, "notes": ["A learned potential took the relaxation's first steps, and DFT finished it. No distortion of lower symmetry was looked for, except any that an order of spins or orbitals brings, so the crystal may be unstable against one.", "The values with spin–orbit coupling rest on a further run, with no atom moved and the spins started along c. All the others leave it out.", "The hull is built from a list of measured and predicted phases of these elements, in the same method. Most of those were relaxed by a learned potential and then loosely by DFT, which in a few left the potential's cell as it was.", "In our tests the cohesive energies of 22 transition metals missed by 0.4 eV per atom on average, and a compound carries its elements' errors in proportion.", "The states at the Fermi level are averaged over about 0.1 eV.", "A label such as Pd1 counts that element's sites, in the structure's order.", "The formation energy is relative to antiferromagnetic δ-Mn (lower in r²SCAN than its usual form), fcc Pd (ferromagnetic in r²SCAN, unlike the real metal; the moments lower that metal by about 10 meV per Pd atom) and fcc Au.", "Our list of phases has no other structure of this formula, so none was compared.", "r²SCAN can give a metal moments that are too large, or that the real one lacks, and can choose the wrong order."], "caution": "Some of these results are doubtful; see the notes after them.", "structure": {"cell": {"a": 5.64, "b": 7.796, "c": 16.965}, "sites": [["Mn", "8i", 0, 0, 0.3329], ["Pd", "4a", 0, 0, 0], ["Pd", "8f", 0.25, 0.25, 0.25], ["Pd", "16j", 0.25, 0.25, 0.0845], ["Au", "4b", 0, 0, 0.5], ["Au", "8i", 0, 0, 0.1666]], "relaxed_in": "r²SCAN", "before_relaxation": {"source": "a calculated one from the Alexandria database", "space_group": "Fmmm", "cell": {"a": 5.697, "b": 7.833, "c": 17.094}, "sites": [["Mn", "8i", 0, 0, 0.3328], ["Pd", "4a", 0, 0, 0], ["Pd", "8f", 0.25, 0.25, 0.25], ["Pd", "16j", 0.25, 0.25, 0.0848], ["Au", "4b", 0, 0, 0.5], ["Au", "8i", 0, 0, 0.1671]]}}, "values": {"formation_energy_eV_per_atom": -0.293, "energy_above_hull_meV_per_atom": 10, "cohesive_energy_eV_per_atom": 4.08, "band_gap_eV": 0.0, "states_at_fermi_level_per_eV_per_atom": 0.53, "unenhanced_sommerfeld_coefficient_mJ_per_K2_per_mol_of_atoms": 1.25, "density_g_per_cm3": 12.87, "volume_Å3_per_atom": 15.54, "magnetic_order": "antiferromagnetic", "kind_of_order_is_decided_in_this_method": true, "net_moment_μB_per_formula_unit": 0.0, "formation_energy_with_spin_orbit_eV_per_atom": -0.297, "band_gap_with_spin_orbit_eV": 0.0, "states_at_fermi_level_with_spin_orbit_per_eV_per_atom": 0.54, "dimensions_of_bonding": 3, "is_polar": false, "nearest_neighbours_Å": {"Mn–Pd": 2.78, "Pd–Au": 2.78, "Pd–Pd": 2.8}, "neighbours": {"Mn": "8 Pd (4 at 2.78 and 4 at 2.79 Å) and 4 Au (3 at 2.82 and 1 at 2.83 Å) [cuboctahedron]", "Pd1": "8 Pd at 2.80 Å and 4 Au (2 at 2.82 and 2 at 2.83 Å) [cuboctahedron]", "Pd2": "4 Mn at 2.79 Å, 4 Au at 2.79 Å and 4 Pd (2 at 2.81 and 2 at 2.82 Å) [cuboctahedron]", "Pd3": "4 Au (2 at 2.78 and 2 at 2.80 Å), 2 Mn at 2.78 Å and 6 Pd at 2.80 to 2.87 Å [cuboctahedron]", "Au1": "10 Pd (8 at 2.80 and 2 at 2.82 Å) and 2 Mn at 2.83 Å [cuboctahedron]", "Au2": "9 Pd (4 at 2.78, 4 at 2.79 and 1 at 2.83 Å) and 3 Mn at 2.82 Å [cuboctahedron]"}, "shortest_distances_of_other_pairs_Å": {"Mn–Mn": 3.98, "Au–Au": 3.99}, "lowest_mixture_of_other_formulas": [{"formula": "MnPd5Au2", "space_group": "Pbam", "share_of_atoms": 0.667, "formation_energy_eV_per_atom": -0.249, "structure_is_by_analogy": true}, {"formula": "MnPd2Au", "space_group": "P4/mmm", "share_of_atoms": 0.333, "formation_energy_eV_per_atom": -0.409, "structure_is_from": "Alexandria"}], "energy_above_that_mixture_meV_per_atom": 10}, "notes_on_the_results": {"notes": ["The relaxed crystal is itself among the listed phases, one from Alexandria.", "A non-collinear magnetic order, of which none was calculated, is likely to be lower."]}, "run_times": {"relaxation_and_ground_state": ["The learned potential PET-OMat, first guess at the structure, which DFT may not use (12 atoms): 10 s on 4 vCPUs (AMD EPYC).", "r²SCAN single point (12 atoms, 48 k-points, spin-polarised): 17 s on 4 vCPUs (AMD EPYC).", "r²SCAN single point, 17 runs (spin-polarised): from 8 s (12 atoms, 384 k-points, light settings) to 76 s (24 atoms, 192 k-points, light settings) on 16 vCPUs (AMD EPYC), summing to 9.1 min.", "r²SCAN relaxation (12 atoms, 189 k-points, spin-polarised, 5 steps): 18 s on 16 vCPUs (AMD EPYC).", "r²SCAN single point with band energies (24 atoms, 300 k-points, bands at 116 k-points, spin-polarised): 98 s on 16 vCPUs (AMD EPYC).", "r²SCAN single point with density of states (24 atoms, 48 k-points, 384-point k-mesh for the density of states, spin-polarised): 46 s on 16 vCPUs (AMD EPYC).", "r²SCAN+SOC single point with density of states (24 atoms, 48 k-points, 384-point k-mesh for the density of states): 2.2 min on 16 vCPUs (AMD EPYC).", "Together these used 3.8 vCPU-hours."]}}